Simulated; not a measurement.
{"formula": "Li3Fe2O6", "space_group": "C2/m", "property": "Bader charges", "method": {"name": "r²SCAN+U (U = 2.5 eV on Fe), with Bader's analysis of the density", "program": "our DFT code", "known_error": "In our tests on over 100 crystals, our DFT code's and VASP's mean charges of an element differed by 0.01 e in the median, and by about 0.3 e at most, in perchlorates, where our DFT code's match a calculation with all the electrons."}, "notes": ["Sites are numbered by element in the order of the structure's list, and are given only where an element's atoms differ by 0.05 e or more.", "A Bader charge is not an oxidation state: in a salt it's usually smaller, and in an alloy it also counts how the atoms share the space.", "Our own script averages the atoms' charges, and gives any maximum of the density on a bond between two like atoms of a non-metal or metalloid to those atoms.", "Electrons between the atoms, as in an electride, count as an atom's unless the density has a maximum there.", "The remaining notes are on the crystal's structure and ground state.", "r²SCAN+U can choose the wrong magnetic order, or give one to a crystal that really has none."], "caution": "The crystal's structure or ground state is in some doubt; see the notes after the results.", "structure": {"cell": {"a": 4.947, "b": 8.61, "c": 4.951, "beta": 108.85}, "sites": [["Li", "2a", 0, 0, 0], ["Li", "4g", 0, 0.3516, 0], ["Fe", "4h", 0, 0.1692, 0.5], ["O", "4i", 0.2059, 0, 0.731], ["O", "8j", 0.224, 0.1887, 0.2683]], "relaxed_in": "r²SCAN+U (U = 2.5 eV on Fe)", "starting_structure": "a calculated one from the Alexandria database"}, "values": {"mean_charges_e": {"Li": 0.9, "Fe": 1.97, "O": -1.11}, "charges_of_unlike_sites_e": {"O1": -1.16, "O2": -1.08}, "mean_basin_volumes_Å3": {"Li": 2.9, "Fe": 6.5, "O": 13.0}}, "ground_state": {"method": "r²SCAN+U", "program": "our DFT code", "energy_above_hull_meV_per_atom": 90, "magnetic_order": "antiferromagnetic"}, "notes_on_the_results": {"notes": ["The remaining notes are on the crystal's structure and ground state.", "Another structure of this formula, one from the Materials Project in space group P1, lies 5 meV per atom below the crystal.", "Against the structure on which the magnetic orders were first compared, the lowest one's relaxation strains the crystal by up to 1.4%.", "The crystal comes out as a metal with its U, which suits insulators: a U favours moments, and an order of charges or orbitals that would open a gap can be missed."]}, "run_times": {"this_property": ["Our DFT code, r²SCAN+U single point with Bader charges (22 atoms, 500 k-points, spin-polarised): 49 s on 16 vCPUs (Intel Xeon)."]}}